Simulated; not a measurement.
{"step": "Si2H6* + F* → SiH3SiH2* + HF*", "covered_by": "F*, 14 in the cell, or 12.8 a nm²", "face": "Ir(211)", "about": "Part of a network of reactions for the thermal atomic layer deposition of Ir on itself. The slab was cut from the crystal at rev-vdW-DF2's lattice (a = 3.859 Å), and is 8.5 Å thick, with its lowest 50% of atoms held. It has (111) terraces three atoms wide, between (100) steps. In rev-vdW-DF2's tests of this slab with Cl, CO and an adatom, a finer k-mesh than the energies' moved an energy of adsorption by up to 0.008 eV (0.4%), a wider cell (where the site was the same) by 0.009 eV (0.5%), and more held layers by 0.02 eV (1.2%), where the percentages are of those energies' mean size.", "method": "Plane-wave PAW DFT in our DFT code. rev-vdW-DF2 made the structures and vibrations, from starts that learned potentials proposed, and r²SCAN+rVV10, optB88-vdW and RPBE are single points on those structures. optB88-vdW is close kin to rev-vdW-DF2, so their agreement shows little. RPBE has no dispersion, so it binds large fragments too weakly, to the slab and to each other. A star marks what is adsorbed. Energies are electronic, with no zero-point energy unless they say so. PET-MAD ran with D3 dispersion. The slab is Ir72, with its lowest 36 atoms held, in a cell of 1.09 nm² by 27.5 Å, with a dipole correction. Its k-mesh is 2×2 shifted for structures and 3×3 shifted for energies, which are extrapolated from a Gaussian smearing of 0.2 eV. Each energy had a search for lower electronic states. rev-vdW-DF2's also tested for a magnet, and the other methods have spin only where it found one. In a bond or a structure the slab's atoms are marked (s) and the layer's (l), and z is from the slab's highest atom under the layer alone. Atoms count as bonded within 1.22 times the sum of their covalent radii plus 0.1 Å, and hollows of different stacking aren't told apart. Wavenumbers are with the slab held still, so by the reduced mass the stretch of a bond to one of its atoms is too low, by up to about half where that atom is much the lighter. The layer is held still too, so the stretch of a heavy atom's bond to one of its light atoms can be several times too low. The layer's copies are spectators, and whatever the equation names is added to them. Every structure has that same count, which stay whole on the slab but are arranged anew, and its energy is taken against the layer alone, as its own search arranged it, which needn't be the lowest way. What is added can squeeze the spectators into the rest of a small cell, which can cost more than on a wide face at this coverage. Only a metal atom that is added, bare or in a complex, may bond to spectators, and not if one of its ligands is their like. Any other bond to one counts as another species, and so as another step. Whether such a layer would form, or last at a process's temperature, isn't tested here. Each reactant and product is at its lowest found, in a cell of its own with the whole layer. But Si2H6* was sought by landing the free molecule, so a lower form may lie behind a barrier. A path may pass through such a form, and the values still count from the given one.", "the_layer_alone_in_rev-vdW-DF2": {"copies_by_their_bonds": {"F to 2 Ir": 8, "F to 1 Ir": 6}}, "search": "The learned potential PET-MAD began 18 scans and 40 guesses with the bonds half made, tried tops in 80 further arrangements of the spectators, and refined the lowest. DFT tried 2 of its lowest paths, and a lower one may exist. Moves between sites, of the spectators too, are taken to be faster than the step.", "known_errors": ["Against 15 barriers of small molecules on Ru, Rh, Ir and NiAl, derived from measurements (three are those of functionals that match molecular beams, one of them RPBE), the mean absolute error was 0.41 eV (46% of the mean size) in rev-vdW-DF2, 0.50 (55%) in r²SCAN+rVV10, 0.35 (39%) in optB88-vdW and 0.16 (18%) in RPBE. On average rev-vdW-DF2 put the 7 from the gas 0.56 eV (77%) too low, the 5 splittings on the surface 0.29 eV (31%) too low and the 3 recombinations 0.28 eV (22%) too high. In rev-vdW-DF2, 29 differences between them of over 0.2 eV (0.87 on average) were 58% off, and 86% had the right sign. So rev-vdW-DF2 missed our pass mark (0.2 eV and 25%, with differences under 50% off and 85% right in sign). RPBE met it. Trends between faces are barely tested. No measured case had a halogen, a precursor or a large ligand, or was on Mo or a silicide.", "That check is of clean faces. Among spectators only two values were checked, water's binding among O on Ru and CO's barrier to burning among O on Rh (with 0.44 of a layer, against the measured 0.5), and the mean absolute error was 0.18 eV (20% of the mean size) in rev-vdW-DF2, 0.33 (37%) in r²SCAN+rVV10, 0.18 (21%) in optB88-vdW and 0.27 (30%) in RPBE. These are too few for a pass.", "A lower arrangement may exist. A fragment that is no step's reactant has seldom had such a start.", "Of 161 random states and tops on covered faces, a search twice as long from another seed found one lower by over 0.1 eV for 29 (18%), by 1.12 eV at most, and only a higher one for 25. It found one for 1 of the 2 that had none.", "In 14 random cases with no spin in the narrower cells, VASP's r²SCAN+rVV10 gave the saddles' heights over their two ends within 0.008 eV of this program's on average (1.0% of their mean size), and 0.04 eV at worst."], "outcome": "The top is a saddle that was converged on DFT's forces, with a negative curvature along its mode. DFT relaxations from its two sides gave the structures before and after it. Those could stop at 0.05 eV/Å, so either may be a shelf and no true minimum. The Si–H distance is already 1.94 Å in the minimum before this saddle, which is past what counts as a bond. ", "top_above_the_reactants_eV": {"covered": {"rev-vdW-DF2": -0.33, "r²SCAN+rVV10": -0.55, "optB88-vdW": -0.27, "RPBE": -0.46, "range": "0.28 eV, 70% of their mean size (0.28 eV without RPBE)"}}, "top_above_the_products_eV": {"covered": {"rev-vdW-DF2": 1.35, "r²SCAN+rVV10": 2.26, "optB88-vdW": 1.04, "RPBE": 0.37, "range": "1.89 eV, 151% of their mean size (1.22 eV without RPBE)"}}, "reaction_energy_eV": {"covered": {"rev-vdW-DF2": -1.68, "r²SCAN+rVV10": -2.81, "optB88-vdW": -1.31, "RPBE": -0.83, "range": "1.98 eV, 119% of their mean size (1.50 eV without RPBE)", "signs": "agree"}}, "rates": {"about": "By transition-state theory, at kT/h over the highest in free energy of the top and the two sides, with no tunnelling, diffusion or count of equivalent paths. Where two fragments meet, a constant is per site, and is to be multiplied by both coverages. The adsorbate's atoms vibrate harmonically on a rigid slab, with imaginary modes and those under 50 cm⁻¹ raised to that, which understates the entropy of what is loosely bound. They leave out the layer's own vibrations and the entropy of its arrangements.", "°C": [200, 300, 400], "forward": "In every method its free energy only falls, so it's at the theory's ceiling of kT/h, about 1e13 per s.", "backward": {"rev-vdW-DF2_zero_point_change_to_the_top_eV": -0.1, "rev-vdW-DF2_prefactor_over_the_top_at_300_°C_per_s": "1.3e+14", "log10_rate_constant_per_s": {"rev-vdW-DF2": [-4.1, -0.9, 1.4], "r²SCAN+rVV10": [-16.1, -10.8, -7.0], "optB88-vdW": [-0.2, 2.4, 4.2], "RPBE": [5.0, 6.7, 7.9], "range": [21.1, 17.5, 14.9], "range_without_RPBE": [15.9, 13.2, 11.2]}}}, "in_rev-vdW-DF2": {"apart": {"Si2H6*": "Si to 1 Ir; H to 1 Ir (×2)", "F*": "F to 1 Ir", "HF*": "F to 1 Ir", "SiH3SiH2*": "Si to 3 Ir (×2); H to 2 Ir; H to 1 Ir"}, "along_the_path": {"before": {"eV_against_the_top_on_the_structures_mesh": -0.29, "parting_Si1–H4_Å": 1.94, "forming_H4–F9_Å": 2.39, "bonded": "Si to 2 Ir; H to 1 Ir (×2); F to 1 Ir"}, "top": {"eV_against_the_top_on_the_structures_mesh": 0.0, "parting_Si1–H4_Å": 2.34, "forming_H4–F9_Å": 1.34, "bonded": "Si to 2 Ir; H to 1 Ir (×2); F to 1 Ir"}, "after": {"eV_against_the_top_on_the_structures_mesh": -0.97, "parting_Si1–H4_Å": 3.14, "forming_H4–F9_Å": 1.04, "bonded": "Si to 2 Ir; H to 1 Ir; F to 1 Ir"}}, "at_the_top": {"bonds_to_the_slab_Å": {"Si1–Ir(s)": [2.4, 2.53], "H2–Ir(s)": [1.65], "H4–Ir(s)": [1.77], "F9–Ir(s)": [2.06]}, "own_bonds_Å": {"Si1–H2": 1.87, "Si1–H3": 1.49, "Si1–Si5": 2.38, "Si5–H6": 1.49, "Si5–H7": 1.48, "Si5–H8": 1.49}, "bader_charge_e": 0.77, "bader_charges_e": {"Si1": 1.25, "H2": -0.17, "H3": -0.57, "H4": 0.32, "Si5": 2.27, "H6": -0.59, "H7": -0.59, "H8": -0.63, "F9": -0.53}, "work_function_eV": {"the_layer_alone": 7.7, "with_it": 7.01}, "wavenumbers_cm-1": "870i 57 89 134 140 175 222 287 302 418 428 470 473 493 544 719 741 761 809 894 910 1140 1894 2153 2168 2194 2215", "to_the_nearest_spectators_Å": ["H2–F(l) 2.34", "F9–F(l) 2.56", "F9–F(l) 2.72"], "structure_Å": "Si1 0.00 0.00 2.09; H2 -1.61 0.77 1.55; H3 -0.79 -0.97 2.90; H4 0.65 -2.05 1.16; Si5 1.22 1.59 3.37; H6 0.68 2.95 3.10; H7 2.67 1.45 3.07; H8 0.91 1.15 4.76; F9 0.47 -3.37 1.20; Ir(s) 1.03 -0.73 0.05; Ir(s) -1.04 1.04 0.02; Ir(s) 0.81 -3.19 -0.83; F(l) -3.76 -0.02 1.05; F(l) -1.82 -4.33 0.56; F(l) 3.00 -2.60 1.83"}}, "notes": ["HF* is bound differently on the clean face (no bond to the slab), so the two faces' values are of unlike states.", "Where a top lies below the reactants or the products, the barrier is only the rise to the higher of those."], "doubts": ["Some of these results are doubtful; see the notes after them."], "notes_on_the_results": {"doubts": ["Si2H6* has a pose 1.10 eV lower in rev-vdW-DF2 that counts as broken, though its Si–H distance is only 1.95 Å, so its energy depends on where a bond is taken to end.", "In rev-vdW-DF2 3 of 5 starts of Si2H6* didn't stay as they were. The lowest of those became SiH3SiH* + 2 H*, 1.10 eV below the given state, which may be short-lived.", "On PET-MAD 17 of 56 starts of Si2H6* broke up, so it may split where it reaches the slab, as most of those starts put it in a ready hole in the layer. Its state is only the lowest that stayed whole.", "In rev-vdW-DF2 2 of 6 starts of HF* didn't stay as they were. The lowest of those bonded to a spectator, or changed or pushed off one, 0.01 eV below the given state, which may be short-lived.", "In rev-vdW-DF2 1 of 3 starts of SiH3SiH2* didn't stay as they were. The lowest of those became SiH3SiH* + H*, 1.32 eV below the given state, which may be short-lived."]}, "run_times": ["a search for a fragment's layers with the learned potential PET-MAD (98 atoms): 3,313 s on 16 vCPUs (AMD EPYC).", "anneals by molecular dynamics, and relaxations with a learned potential, and not DFT (86 atoms): 99 s on one shared H100.", "relaxations with a learned potential, and not DFT (86 atoms): 2 s on one shared H100.", "rev-vdW-DF2 relaxation of a slab in our DFT code, 5 runs (86 atoms): 66 to 171 s each on 16 vCPUs (AMD EPYC).", "rev-vdW-DF2 single point on a slab in our DFT code, with a search for lower electronic states, 4 runs (86 to 95 atoms): 44 to 679 s each on 16 vCPUs (AMD EPYC).", "a search for a fragment's poses with the learned potential PET-MAD (80 atoms): 322 s on 16 vCPUs (Intel Xeon).", "a search for a fragment's poses among spectators with the learned potential PET-MAD (94 atoms): 760 s on 16 vCPUs (Intel Xeon).", "a search for a step's saddles with the learned potential PET-MAD (95 atoms): 1,852 s on 16 vCPUs (Intel Xeon).", "rev-vdW-DF2 search for a saddle and its ends in our DFT code, with the learned potential PET-MAD choosing the steps, 4 runs (95 atoms): 303 to 944 s each on 16 vCPUs (AMD EPYC, Intel Xeon).", "r²SCAN+rVV10 single point on a slab in our DFT code, with a search for lower electronic states, 2 runs (86 to 95 atoms): 371 to 574 s each on 16 vCPUs (Intel Xeon).", "optB88-vdW single point on a slab in our DFT code, with a search for lower electronic states, 2 runs (86 to 95 atoms): 73 to 85 s each on 16 vCPUs (AMD EPYC).", "RPBE single point on a slab in our DFT code, with a search for lower electronic states, 2 runs (86 to 95 atoms): 36 to 56 s each on 16 vCPUs (AMD EPYC).", "rev-vdW-DF2 force constants of an adsorbate by finite differences in our DFT code, 2 runs (95 atoms): 460 to 955 s each on 16 vCPUs (AMD EPYC)."]}